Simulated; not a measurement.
{"formula": "ScMgCo", "space_group": "Cmcm", "property": "Bader charges", "method": {"name": "r²SCAN, with Bader's analysis of the density", "program": "our DFT code", "known_error": "In our tests on over 100 crystals, our DFT code's and VASP's mean charges of an element differed by 0.01 e in the median, and by about 0.3 e at most, in perchlorates, where our DFT code's match a calculation with all the electrons."}, "notes": ["A Bader charge is not an oxidation state: in a salt it's usually smaller, and in an alloy it also counts how the atoms share the space.", "Our own script averages the atoms' charges, and gives any maximum of the density on a bond between two like atoms of a non-metal or metalloid to those atoms.", "Electrons between the atoms, as in an electride, count as an atom's unless the density has a maximum there.", "The remaining notes are on the crystal's structure and ground state.", "r²SCAN puts the magnetic metals Cr, Fe and Co too low in energy beside many of their compounds, so one that has been made can seem unstable, most of all where that element is among its competing phases.", "r²SCAN can give a metal moments that are too large, or that the real one lacks, and can choose the wrong order."], "values": {"mean_charges_e": {"Sc": 1.41, "Mg": 0.33, "Co": -1.74}, "mean_basin_volumes_Å3": {"Sc": 12.5, "Mg": 19.8, "Co": 24.3}}, "structure": {"cell": {"a": 3.425, "b": 18, "c": 3.673}, "sites": [["Sc", "4c", 0, 0.0852, 0.25], ["Mg", "4c", 0, 0.3016, 0.25], ["Co", "4c", 0, 0.4593, 0.25]], "relaxed_in": "r²SCAN", "starting_structure": "a calculated one from the Alexandria database"}, "ground_state": {"method": "r²SCAN", "program": "our DFT code", "energy_above_hull_meV_per_atom": 71, "magnetic_order": "ferromagnetic"}, "run_times": {"this_property": ["Our DFT code, r²SCAN single point with Bader charges (6 atoms, 800 k-points, spin-polarised): 85 s on 4 vCPUs (AMD EPYC)."]}}